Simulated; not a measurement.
{"formula": "ThNi2Zn", "space_group": "R-3m", "property": "relaxed structure and formation energy", "method": {"name": "r²SCAN", "program": "our DFT code", "known_error": "On alloys and other crystals with few anions or none in our tests, it missed measured formation enthalpies by 0.05 eV per atom and volumes by 1.5% on average. Its competing phases and elements may have used any of our builds. Put on one zero, their energies agreed within 0.13 meV per atom in nine of ten, but about one magnetic run in fifty ended in another state."}, "notes": ["A learned potential took the relaxation's first steps, and DFT finished it. No distortion of lower symmetry was looked for, except any that an order of spins or orbitals brings, so the crystal may be unstable against one.", "The values with spin–orbit coupling rest on a further run, with no atom moved. All the others leave it out. In our tests on ThN and ThTe, the coupling raised the formation energy by 0.01 eV per atom in our DFT code, but by 0.06 and 0.03 in VASP.", "The hull is built from a list of measured and predicted phases of these elements, in the same method. Most of those were relaxed by a learned potential and then loosely by DFT, which in a few left the potential's cell as it was.", "In our tests the cohesive energies of 22 transition metals missed by 0.4 eV per atom on average, and a compound carries its elements' errors in proportion.", "In our tests the cohesive energies of Th to Cm missed by up to 1 eV per atom.", "The states at the Fermi level are averaged over about 0.1 eV.", "The formation energy is relative to fcc Th, ferromagnetic fcc Ni and hcp Zn.", "Our list of phases has no other structure of this formula, so none was compared.", "Thorium has no stable isotope, so this crystal is radioactive."], "structure": {"cell": {"a": 4.173, "c": 13.569}, "sites": [["Th", "3a", 0, 0, 0], ["Ni", "6c", 0, 0, 0.2055], ["Zn", "3b", 0, 0, 0.5]], "relaxed_in": "r²SCAN", "before_relaxation": {"source": "a calculated one from the Open Quantum Materials Database", "space_group": "R-3m", "cell": {"a": 4.225, "c": 13.546}, "sites": [["Th", "3a", 0, 0, 0], ["Ni", "6c", 0, 0, 0.2071], ["Zn", "3b", 0, 0, 0.5]]}}, "values": {"formation_energy_eV_per_atom": -0.421, "energy_above_hull_meV_per_atom": 0, "cohesive_energy_eV_per_atom": 4.6, "band_gap_eV": 0.0, "states_at_fermi_level_per_eV_per_atom": 0.5, "unenhanced_sommerfeld_coefficient_mJ_per_K2_per_mol_of_atoms": 1.17, "density_g_per_cm3": 10.1, "volume_Å3_per_atom": 17.06, "magnetic_order": "none", "formation_energy_with_spin_orbit_eV_per_atom": -0.438, "band_gap_with_spin_orbit_eV": 0.0, "states_at_fermi_level_with_spin_orbit_per_eV_per_atom": 0.49, "dimensions_of_bonding": 3, "is_polar": false, "nearest_neighbours_Å": {"Ni–Zn": 2.47, "Th–Ni": 2.79}, "neighbours": {"Th": "8 Ni (2 at 2.79 and 6 at 2.97 Å) and 6 Zn at 3.30 Å", "Ni": "3 Zn at 2.47 Å, 3 Ni at 2.63 Å and 4 Th (1 at 2.79 and 3 at 2.97 Å)", "Zn": "6 Ni at 2.47 Å and 6 Th at 3.30 Å [distorted icosahedron]"}, "lowest_mixture_of_other_formulas": [{"formula": "ThNi4Zn", "space_group": "Cmmm", "share_of_atoms": 0.5, "formation_energy_eV_per_atom": -0.412, "structure_is_from": "our own calculations"}, {"formula": "ThNiZn", "space_group": "P-62m", "share_of_atoms": 0.5, "formation_energy_eV_per_atom": -0.429, "structure_is_by_analogy": true}], "energy_above_that_mixture_meV_per_atom": 0}, "notes_on_the_results": {"notes": ["The relaxed crystal is itself among the listed phases, one from OQMD.", "No lower state came from starting with parallel or opposed spins."]}, "run_times": {"relaxation_and_ground_state": ["The learned potential PET-OMat, first guess at the structure, which DFT may not use (4 atoms): 13 s on 4 vCPUs (Intel Xeon).", "Our DFT code, r²SCAN single point, 10 runs: from 9 s (4 atoms, 675 k-points, spin-polarised, light settings) to 42 s (8 atoms, 392 k-points, spin-polarised, light settings) on 4 vCPUs (Intel Xeon), summing to 2.8 min.", "Our DFT code, r²SCAN single point, 2 runs (8 atoms, spin-polarised, light settings): 12 s (350 k-points) and 17 s (392 k-points) on 16 vCPUs (Intel Xeon).", "Our DFT code, r²SCAN relaxation (4 atoms, 675 k-points, 5 steps): 14 s on 4 vCPUs (Intel Xeon).", "Our DFT code, r²SCAN relaxation (4 atoms, 3,584 k-points, 6 steps): 13 s on 16 vCPUs (Intel Xeon).", "Our DFT code, r²SCAN single point with band energies (4 atoms, 675 k-points, bands at 317 k-points): 34 s on 4 vCPUs (Intel Xeon).", "Our DFT code, r²SCAN single point with density of states (4 atoms, 1,960 k-points): 34 s on 4 vCPUs (Intel Xeon).", "Our DFT code, r²SCAN+SOC single point with density of states (4 atoms, 1,960 k-points): 21 s on 16 vCPUs (Intel Xeon).", "Together these used 34 vCPU-minutes."]}}